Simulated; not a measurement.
{"formula": "MgInGaTe4", "space_group": "I-4", "property": "surface energy and band edges", "of": {"face": "(1 0 3)", "terminations": ["Te, with Ga at 0.45 Å beneath it as cut", "Te, with Mg at 0.36 Å beneath it as cut"]}, "method": {"name": "r²SCAN+rVV10 on a slab", "program": "dft"}, "notes": ["The cut breaks 2.9 In–Te (2.81 Å), 1.5 Ga–Te (2.63 Å) and 1.5 Mg–Te (2.81 Å) bonds per nm², for the two new faces together.", "The slab's two sides differ, so its energy and stress are their means, and any pair of numbers is in the order of the terminations.", "The slab is bare and stoichiometric. A learned potential (PET-OMat) chose its cut.", "The values leave out spin–orbit coupling.", "The remaining notes are on the crystal's structure and ground state.", "The gap in r²SCAN+rVV10 is typically 20 to 30% too narrow, by our tests.", "With spin–orbit coupling a gap in r²SCAN+rVV10 is usually too narrow, so it needn't be nearer the real one than the gap without."], "caution": "Some of these results are doubtful; see the notes after them.", "values": {"mean_surface_energy_J_per_m2": null, "ionisation_energy_eV": null, "electron_affinity_eV": null}, "structure": {"cell": {"a": 6.189, "c": 12.177}, "sites": [["Mg", "2a", 0, 0, 0], ["In", "2c", 0, 0.5, 0.25], ["Ga", "2b", 0, 0, 0.5], ["Te", "8g", 0.2128, 0.2621, 0.6313]], "relaxed_in": "r²SCAN+rVV10", "starting_structure": "a calculated one, made by putting other elements into a structure from the Materials Project or the Crystallography Open Database and relaxing it with the learned potential PET-OMat", "slab": {"atoms": 42, "thickness_A": 20.4, "surface_cell": {"a": 6.19, "b": 11.53, "gamma": 105.6}}}, "ground_state": {"method": "r²SCAN+rVV10", "program": "dft", "energy_above_hull_meV_per_atom": 0, "magnetic_order": "none"}, "notes_on_the_results": {"notes": ["As cut, the slab has an electric field inside, from a polar cut or from charge that passes between its sides, and it wasn't relaxed. Another termination of this face needn't have one. Such a field tilts a slab's levels, and makes its energy depend on its thickness. So its figures are unreliable, and none is given as a value."], "on_the_method": {"known_error": "None applies, since it gives no value."}}, "run_times": {"this_property": ["The learned potential PET-OMat, first guess at the structure, which DFT may not use (7 atoms): 11 s on 4 vCPUs (AMD EPYC).", "The learned potential PET-OMat, screening and relaxations of candidate slabs, 4 runs (at most 128 atoms): from 77 s (1 face) to 5.6 min (14 faces) on 16 vCPUs (AMD EPYC), summing to 10 min.", "r²SCAN+rVV10 single point, 27 runs: from 15 s (42 atoms, 4 k-points, cell with vacuum) to 3.5 min (42 atoms, 64 k-points, cell with vacuum) on 16 vCPUs (AMD EPYC), summing to 30 min.", "r²SCAN+rVV10 single point, 7 runs: from 7 s (7 atoms, 4×4×4 k-mesh) to 32 s (14 atoms, 40 k-points) on 4 vCPUs, summing to 1.8 min.", "r²SCAN+rVV10 relaxation in a fixed cell, 4 runs (cell with vacuum): from 47 s (42 atoms, 4 k-points, 7 steps) to 2.5 min (56 atoms, 9 k-points, 7 steps) on 16 vCPUs (AMD EPYC), summing to 5.7 min.", "r²SCAN+rVV10 single point with band energies, 2 runs (cell with vacuum): 2.0 min (56 atoms, 16 k-points, bands at 20 k-points) and 4.7 min (84 atoms, 6 k-points, bands at 14 k-points) on 16 vCPUs (AMD EPYC).", "r²SCAN+rVV10 single point with band energies, 2 runs (7 atoms, bands at 1 k-point): 10 s (4×4×4 k-mesh) and 11 s (32 k-points) on 4 vCPUs.", "HSE06 single point with band energies (7 atoms, 4×4×4 k-mesh, bands at 2 k-points): 24 s on 16 vCPUs (AMD EPYC).", "HSE06 single point, 2 runs (cell with vacuum): 2.0 min (56 atoms, 2 k-points) and 2.0 min (42 atoms, 4 k-points) on 16 vCPUs (AMD EPYC).", "Together these used 16 vCPU-hours.", "These runs were for 8 cuts of its faces together."]}}